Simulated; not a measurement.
{"formula": "Sc12Ni6Si", "space_group": "Im-3", "property": "Bader charges", "method": {"name": "r²SCAN, with Bader's analysis of the density", "program": "our DFT code", "known_error": "In our tests on over 100 crystals, our DFT code's and VASP's mean charges of an element differed by 0.01 e in the median, and by about 0.3 e at most, in perchlorates, where our DFT code's match a calculation with all the electrons."}, "notes": ["A Bader charge is not an oxidation state: in a salt it's usually smaller, and in an alloy it also counts how the atoms share the space.", "Our own script averages the atoms' charges, and gives any maximum of the density on a bond between two like atoms of a non-metal or metalloid to those atoms.", "Electrons between the atoms, as in an electride, count as an atom's unless the density has a maximum there."], "caution": "The crystal's structure or ground state is in some doubt; see the notes after the results.", "values": {"mean_charges_e": {"Sc": 1.26, "Ni": -1.94, "Si": -2.54}, "mean_basin_volumes_Å3": {"Sc": 13.8, "Ni": 24.0, "Si": 37.2}, "electrons_outside_the_atoms_per_formula_unit": 0.95}, "structure": {"cell": {"a": 8.93}, "sites": [["Sc", "24g", 0, 0.1867, 0.2965], ["Ni", "12e", 0.1328, 0, 0.5], ["Si", "2a", 0, 0, 0]], "relaxed_in": "r²SCAN", "starting_structure": "a calculated one from the Alexandria database"}, "ground_state": {"method": "r²SCAN", "program": "our DFT code", "energy_above_hull_meV_per_atom": 35, "magnetic_order": "ferromagnetic", "kind_of_order_is_decided_in_this_method": false}, "notes_on_the_results": {"notes": ["The density has maxima away from the nuclei, whose 0.95 electrons per formula unit belong to no atom.", "The basins leave out 2% of the cell, where the density is under 0.001 electrons per bohr³ or belongs to no atom.", "The remaining notes are on the crystal's structure and ground state.", "DFT often gives a metal weak moments that the real one lacks, so this one's may not be real."]}, "run_times": {"this_property": ["Our DFT code, r²SCAN single point with Bader charges (19 atoms, 256 k-points, spin-polarised): 52 s on 16 vCPUs (AMD EPYC)."]}}